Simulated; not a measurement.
{"formula": "Rb3Hg2Cl7", "space_group": "I4/mmm", "property": "band gap", "method": {"name": "HSE06, without phonons or spin–orbit coupling, but for the values that name the coupling", "program": "dft", "known_error": "In our tests on 150 semiconductors to which it gave 1 to 4 eV, HSE06 missed the measured gap by 0.3 eV on average, and was up to about 1 eV too narrow in ionic ones."}, "notes": ["The change that spin–orbit coupling makes to the gap is from HSE06 made self-consistent with it.", "In our tests on 16 gaps under 4 eV, HSE06 with the coupling was 0.2 eV narrower than measured on average, and it can be 1 eV narrower in an ionic crystal.", "Coordinates of k are in the reciprocal axes of the conventional cell."], "values": {"band_gap_eV": 1.61, "gap_type": "indirect", "valence_top_at": "zone-boundary point k = (0.5, 0.5, 0)", "conduction_bottom_at": "Γ", "least_direct_gap_eV": 2.99, "least_direct_gap_at": "Γ", "band_gap_with_spin_orbit_eV": 1.55, "least_direct_gap_with_spin_orbit_eV": 2.94}, "structure": {"cell": {"a": 5.272, "c": 26.189}, "sites": [["Rb", "2a", 0, 0, 0], ["Rb", "4e", 0, 0, 0.1774], ["Hg", "4e", 0, 0, 0.3984], ["Cl", "2b", 0, 0, 0.5], ["Cl", "4e", 0, 0, 0.3003], ["Cl", "8g", 0, 0.5, 0.0947]], "relaxed_in": "r²SCAN+rVV10", "starting_structure": "a calculated one from the Alexandria database"}, "ground_state": {"method": "r²SCAN+rVV10", "program": "dft", "energy_above_hull_meV_per_atom": 28, "band_gap_eV": 0.93, "band_gap_with_spin_orbit_eV": 0.87, "magnetic_order": "none"}, "run_times": {"this_property": ["HSE06 single point with band energies, 2 runs (12 atoms): 12 s (25 k-points, bands at 1 k-point) and 29 s (49 k-points, bands at 5 k-points) on 16 vCPUs (Intel Xeon).", "HSE06+SOC single point with band energies (12 atoms, 25 k-points, bands at 1 k-point): 24 s on 32 vCPUs (AMD EPYC).", "Together these used 24 vCPU-minutes."]}}